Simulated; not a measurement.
{"formula": "Sc5Cu4In", "space_group": "P4/mmm", "property": "orbital make-up of the electronic states", "method": {"name": "r²SCAN, with Löwdin's projections of the states", "program": "our DFT code", "known_error": "In our tests on 61 crystals, our DFT code and VASP agreed within 0.05 eV on a centre and 1 point on a share nine times in ten, but another choice of orbitals often changes a share by 10 to 60% of itself, and typically moves a centre by 0.1 eV, or by 0.3 for an early metal's d and 0.7 for a metal's p."}, "notes": ["Our DFT code projects the states on free atoms' orbitals, made orthogonal by Löwdin's method, and our own script averages over energy, so counts and shares are approximate.", "A shell's centre is the mean energy of the middle 80% of its filled states, over all its element's atoms, and its marks are the means around their 10% and 90% points. Its count includes its share of the bonds, so a formally empty shell has one too.", "Energies are from the Fermi level, and states are counted down to −12 eV, or −17 for Sc 3d, In 5s and In 5p. A shell may have gaps between its marks, so its centre is a mean and needn't be a level. Weight in a distant band can pull a mark far out, and the centre too.", "Densities of states are of both spins, and are converged to about 5%, except beside narrow peaks and in dips. Those at the Fermi level are averaged over about 0.1 eV, so beside a steep edge they take in its tail.", "The rest of the states lies in shells that aren't named, such as most elements' outer s, or in no orbital, as between the atoms. Most metals' empty p shells aren't projected on, so their neighbours' counts and shares take in part of that weight.", "The d shell of Sc is wide enough to take in part of the neighbours' states, so its weight in the filled states and at the Fermi level can be too high.", "These states are calculated without spin–orbit coupling, which would split In 5p."], "values": {"filled_shells": {"Sc 3d": {"electrons_per_atom": 1.9, "centre_eV": -1.87, "lower_mark_eV": -4.2, "upper_mark_eV": -0.2}, "Cu 3d": {"electrons_per_atom": 9.7, "centre_eV": -3.36, "lower_mark_eV": -3.8, "upper_mark_eV": -2.8}, "In 5s": {"electrons_per_atom": 1.2, "centre_eV": -5.96, "lower_mark_eV": -8.2, "upper_mark_eV": -2.7}, "In 5p": {"electrons_per_atom": 2.6, "centre_eV": -2.6, "lower_mark_eV": -6.2, "upper_mark_eV": -0.8}}, "states_at_the_fermi_level_per_eV_per_atom": 0.66, "mean_states_per_eV_per_atom_in_ranges_from_the_fermi_level": {"−1.5 to 0 eV": 0.6, "−0.3 to 0 eV": 0.66, "0 to 0.3 eV": 0.71, "0 to 1.5 eV": 0.93}, "shares_at_the_fermi_level_percent": {"Sc 3d": 64, "Cu 3d": 7, "In 5p": 4, "the rest": 24}, "states_at_the_fermi_level_per_eV_per_atom_of_its_element": {"Sc 3d": 0.84, "Cu 3d": 0.11, "In 5s": 0.025, "In 5p": 0.29}}, "structure": {"cell": {"a": 3.256, "c": 17.023}, "sites": [["Sc", "1a", 0, 0, 0], ["Sc", "2g", 0, 0, 0.1891], ["Sc", "2g", 0, 0, 0.3767], ["Cu", "2h", 0.5, 0.5, 0.0941], ["Cu", "2h", 0.5, 0.5, 0.2831], ["In", "1d", 0.5, 0.5, 0.5]], "relaxed_in": "r²SCAN", "starting_structure": "a calculated one from the Alexandria database"}, "ground_state": {"method": "r²SCAN", "program": "our DFT code", "energy_above_hull_meV_per_atom": 14, "magnetic_order": "none"}, "notes_on_the_results": {"notes": ["Within 1.5 eV of the Fermi level the density of states, per eV and atom and averaged over about 0.1 eV, is highest (1.50) at +0.65 eV. It stays above half of that from +0.18 to +0.83 eV. Within 1.5 eV of the Fermi level it is lowest (0.44) at +0.95 eV."]}, "run_times": {"this_property": ["Our DFT code, r²SCAN single point with density of states (10 atoms, 363 k-points, 1,600-point k-mesh for the density of states): 18 s on 16 vCPUs (AMD EPYC)."]}}